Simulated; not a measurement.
{"series": "Ions by the loss of NCMe from Cu(NCMe)X, in the gas", "what_changes": "the ligand X", "about": "These values are gathered from the members' own records, and the series may have further members that aren't given here. A pair of members is compared in the methods that have both. The methods disagree on it if two put it in opposite orders, each by more than any stated margin, and it's otherwise too close to tell if one is within that margin. Signs are counted likewise. A percentage is null where the mean size is within the margin. Agreement between methods doesn't show that they're right.", "quantities": [{"quantity": "the threshold at 0 K of dissociative ionisation, in eV", "methods_and_checks": ["A threshold is the least energy that an electron has to bring for the parts at rest, with no barrier or resonance calculated, and a negative one means that the step gives out energy. Single points in PySCF, in a triple-zeta basis with diffuse functions (quadruple zeta for CCSD(T)), on ωB97X-D3(BJ) structures, with a shared spin–orbit shift and, unless the value is vertical, zero-point energy. A member may never have been made. Each ion has the lowest form that any start reached. Other isomers weren't searched for, and may lie lower. The check that follows covers only the members that are marked as within it. On 16 measured thresholds of dissociative ionisation (of halomethanes, three hydrides and three carbonyls), ωB97M-V is off by a mean of 0.25 eV (2.1%), which passes the limit of 3% that was set beforehand, as do its trends."], "members": [{"member": "e⁻ + CuCp(NCMe) → CuCp⁺ + MeCN + 2 e⁻ (X = Cp)", "ωB97M-V": 8.91, "PBE0-D3(BJ)": 9.01, "r²SCAN-D4": 9.25, "B2GP-PLYP-D3(BJ)": 9.22}, {"member": "e⁻ + CuCl(NCMe) → CuCl⁺ + MeCN + 2 e⁻ (X = Cl)", "ωB97M-V": 11.73, "PBE0-D3(BJ)": 11.76, "r²SCAN-D4": 11.92, "B2GP-PLYP-D3(BJ)": 12.02, "CCSD(T)": 12.06}, {"member": "e⁻ + Cu(acac)(NCMe) → Cu(acac)⁺ + MeCN + 2 e⁻ (X = acac, acetylacetonato)", "note": "The double hybrid lies 0.83 eV outside the other functionals' range for this value. Either side may be wrong, as where one determinant describes a species badly.", "ωB97M-V": 8.83, "PBE0-D3(BJ)": 8.71, "r²SCAN-D4": 8.73, "B2GP-PLYP-D3(BJ)": 9.66}, {"member": "e⁻ + Cu(nacnac)(NCMe) → Cu(nacnac)⁺ + MeCN + 2 e⁻ (X = nacnac, N,N'-dimethyl-2,4-pentanediiminato)", "note": "Cu(nacnac)(NCMe) has 1 further Cu–C contact at a bonding distance (1.99 Å). In the reference determinant of B2GP-PLYP-D3(BJ), Cu(nacnac)⁺ is a mixture of spins (⟨S²⟩ is 0.91, against 0.75 for a pure doublet), which makes B2GP-PLYP-D3(BJ) less sure.", "ωB97M-V": 7.48, "PBE0-D3(BJ)": 7.6, "r²SCAN-D4": 7.95, "B2GP-PLYP-D3(BJ)": 7.91}], "agreement": {"margin": 0.05, "all methods": {"on_each_member's_sign": {"agree": 4, "disagree": 0}, "on_each_pair's_order": {"agree": 5, "disagree": 1}}, "PBE0-D3(BJ) against ωB97M-V": {"on_each_member's_sign": {"agree": 4, "disagree": 0}, "on_each_pair's_order": {"agree": 6, "disagree": 0}, "mean_difference": 0.0325, "mean_absolute_difference_as_percent_of_the_mean_size": 1.0, "mean_absolute_difference_in_changes_between_members_as_percent_of_their_mean_size": 6.2}, "r²SCAN-D4 against ωB97M-V": {"on_each_member's_sign": {"agree": 4, "disagree": 0}, "on_each_pair's_order": {"agree": 6, "disagree": 0}, "mean_difference": 0.225, "mean_absolute_difference_as_percent_of_the_mean_size": 3.0, "mean_absolute_difference_in_changes_between_members_as_percent_of_their_mean_size": 14.5}, "B2GP-PLYP-D3(BJ) against ωB97M-V": {"on_each_member's_sign": {"agree": 4, "disagree": 0}, "on_each_pair's_order": {"agree": 5, "disagree": 1}, "mean_difference": 0.465, "mean_absolute_difference_as_percent_of_the_mean_size": 5.0, "mean_absolute_difference_in_changes_between_members_as_percent_of_their_mean_size": 13.6}}}, {"quantity": "the threshold at 0 K of dissociative attachment, with the electron on what remains, in eV", "methods_and_checks": ["A threshold is the least energy that an electron has to bring for the parts at rest, with no barrier or resonance calculated, and a negative one means that the step gives out energy. Single points in PySCF, in a triple-zeta basis with diffuse functions (quadruple zeta for CCSD(T)), on ωB97X-D3(BJ) structures, with a shared spin–orbit shift and, unless the value is vertical, zero-point energy. A member may never have been made. Each ion has the lowest form that any start reached. Other isomers weren't searched for, and may lie lower. Thresholds of attachment aren't checked against measurements."], "members": [{"member": "e⁻ + CuCp(NCMe) → CuCp⁻ + MeCN (X = Cp)", "note": "CuCp⁻ keeps 1 imaginary mode, of up to 67i cm⁻¹, which pushing the atoms that way didn't remove.", "ωB97M-V": 0.67, "PBE0-D3(BJ)": 0.7, "r²SCAN-D4": 0.85, "B2GP-PLYP-D3(BJ)": 0.84}, {"member": "e⁻ + CuCl(NCMe) → CuCl⁻ + MeCN (X = Cl)", "ωB97M-V": 0.41, "PBE0-D3(BJ)": 0.42, "r²SCAN-D4": 0.53, "B2GP-PLYP-D3(BJ)": 0.57, "CCSD(T)": 0.6}, {"member": "e⁻ + Cu(acac)(NCMe) → Cu(acac)⁻ + MeCN (X = acac, acetylacetonato)", "ωB97M-V": 0.8, "PBE0-D3(BJ)": 0.82, "r²SCAN-D4": 0.96, "B2GP-PLYP-D3(BJ)": 0.98}], "agreement": {"margin": 0.05, "all methods": {"on_each_member's_sign": {"agree": 3, "disagree": 0}, "on_each_pair's_order": {"agree": 3, "disagree": 0}}, "PBE0-D3(BJ) against ωB97M-V": {"on_each_member's_sign": {"agree": 3, "disagree": 0}, "on_each_pair's_order": {"agree": 3, "disagree": 0}, "mean_difference": 0.02, "mean_absolute_difference_as_percent_of_the_mean_size": 3.2, "mean_absolute_difference_in_changes_between_members_as_percent_of_their_mean_size": 5.1}, "r²SCAN-D4 against ωB97M-V": {"on_each_member's_sign": {"agree": 3, "disagree": 0}, "on_each_pair's_order": {"agree": 3, "disagree": 0}, "mean_difference": 0.153, "mean_absolute_difference_as_percent_of_the_mean_size": 24.5, "mean_absolute_difference_in_changes_between_members_as_percent_of_their_mean_size": 15.4}, "B2GP-PLYP-D3(BJ) against ωB97M-V": {"on_each_member's_sign": {"agree": 3, "disagree": 0}, "on_each_pair's_order": {"agree": 3, "disagree": 0}, "mean_difference": 0.17, "mean_absolute_difference_as_percent_of_the_mean_size": 27.1, "mean_absolute_difference_in_changes_between_members_as_percent_of_their_mean_size": 5.1}}}]}